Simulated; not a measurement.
{"formula": "ZnPt(NH3)4(C2O4)2·4H2O", "space_group": "Immm", "property": "orbital make-up of the electronic states", "method": {"name": "r²SCAN+rVV10, with Löwdin's projections of the states", "program": "our DFT code", "known_error": "In our tests on 61 crystals, our DFT code and VASP agreed within 0.05 eV on a centre and 1 point on a share nine times in ten, but another choice of orbitals often changes a share by 10 to 60% of itself, and typically moves a centre by 0.1 eV, or by 0.3 for an early metal's d and 0.7 for a metal's p."}, "notes": ["Our DFT code projects the states on free atoms' orbitals, made orthogonal by Löwdin's method, and our own script averages over energy, so counts and shares are approximate.", "A shell's centre is the mean energy of the middle 80% of its filled states, over all its element's atoms, and its marks are the means around their 10% and 90% points. Its count includes its share of the bonds, so a formally empty shell has one too.", "In our tests against measurement (in arXiv:1505.05245 and arXiv:2007.11150), r²SCAN put the d states of Zn and Cd 1.6 to 3.2 eV too high.", "Energies are from the valence-band top, and states are counted down to −12 eV, or −17 for Zn 3d. A shell may have gaps between its marks, so its centre is a mean and needn't be a level. Weight in a distant band can pull a mark far out, and the centre too.", "The shares of the highest filled and the lowest empty state are means over any states that are degenerate with them. Those within 0.3 eV can differ, since a flatter band nearby can outweigh that state.", "The rest of the states lies in shells that aren't named, such as most elements' outer s, or in no orbital, as between the atoms. Most metals' empty p shells aren't projected on, so their neighbours' counts and shares take in part of that weight.", "These states are calculated without spin–orbit coupling, which would split Pt 5d.", "The remaining notes are on the crystal's structure and ground state.", "In a crystal of molecules, the gap in r²SCAN+rVV10 was typically 35 to 45% narrower than by G₀W₀ in our tests.", "With spin–orbit coupling a gap in r²SCAN+rVV10 is usually too narrow, so it needn't be nearer the real one than the gap without."], "caution": "Some of these results are doubtful; see the notes after them.", "structure": {"cell": {"a": 7.11, "b": 7.093, "c": 15.03}, "sites": [["N", "8m", 0.2068, 0, 0.4048], ["H", "8l", 0, 0.3895, 0.3129], ["H", "8m", 0.1485, 0, 0.3427], ["H", "8m", 0.3612, 0, 0.0542], ["H", "16o", 0.2074, 0.3843, 0.0917], ["Zn", "2a", 0, 0, 0], ["Pt", "2c", 0.5, 0.5, 0], ["C", "8l", 0, 0.1103, 0.1809], ["O", "4e", 0.2843, 0, 0], ["O", "4j", 0.5, 0, 0.1476], ["O", "8l", 0, 0.1878, 0.2548], ["O", "8l", 0, 0.1913, 0.1057]], "relaxed_in": "r²SCAN+rVV10", "starting_structure": "a calculated one from the Open Quantum Materials Database"}, "values": {"filled_shells": {"N 2p": {"electrons_per_atom": 4.3, "centre_eV": -6.02, "lower_mark_eV": -7.7, "upper_mark_eV": -3.0}, "H 1s": {"electrons_per_atom": 0.4, "centre_eV": -7.31, "lower_mark_eV": -8.6, "upper_mark_eV": -4.7}, "Zn 3d": {"electrons_per_atom": 10.0, "centre_eV": -4.03, "lower_mark_eV": -5.7, "upper_mark_eV": -1.9}, "Pt 5d": {"electrons_per_atom": 8.6, "centre_eV": -0.85, "lower_mark_eV": -5.5, "upper_mark_eV": -0.1}, "C 2p": {"electrons_per_atom": 1.9, "centre_eV": -6.71, "lower_mark_eV": -11.0, "upper_mark_eV": -3.1}, "O 2p": {"electrons_per_atom": 4.9, "centre_eV": -3.99, "lower_mark_eV": -8.1, "upper_mark_eV": -1.1}}, "shares_within_0.3_eV_of_the_valence_band_top_percent": {"Pt 5d": 80, "O 2p": 7, "N 2p": 3, "H 1s": 2, "Zn 3d": 1, "the rest": 8}, "shares_within_0.3_eV_of_the_conduction_band_bottom_percent": {"O 2p": 46, "C 2p": 46, "H 1s": 2, "N 2p": 1, "the rest": 5}, "shares_of_the_highest_filled_state_percent": {"Pt 5d": 74, "O 2p": 6, "N 2p": 3, "the rest": 16}, "shares_of_the_lowest_empty_state_percent": {"C 2p": 45, "O 2p": 45, "H 1s": 3, "the rest": 6}}, "ground_state": {"method": "r²SCAN+rVV10", "program": "our DFT code", "energy_above_hull_meV_per_atom": 56, "magnetic_order": "none"}, "notes_on_the_results": {"notes": ["What a shell has below the lowest energy that is counted, as in the 2s bands of N, O and F, is left out, so its count can be short. That limit may run through a band here, so the marks and centres of C 2p may depend on it."]}, "run_times": {"this_property": ["Our DFT code, r²SCAN+rVV10 single point with density of states (42 atoms, 4×4×4 k-mesh, 9×9×9 k-mesh for the density of states): 44 s on 16 vCPUs (AMD EPYC)."]}}